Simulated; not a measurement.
{"formula": "Li2Sn(OH)6", "space_group": "P2_1/c", "property": "surface energy and band edges", "of": {"face": "(0 0 1)", "termination": "H, with O at 0.64 Å beneath it as cut"}, "method": {"name": "r²SCAN on a slab, with HSE06 for the band edges that are marked so", "program": "dft", "known_error": "In our tests on ten faces, ionisation energies were on average 0.4 eV off in HSE06 and 0.8 in r²SCAN, and up to 1.1 and 1.7 too low (MgO), and seven faces' affinities 0.3 and 0.4 eV off on average, and up to 0.9 and 1.2; the surface energy is untested."}, "notes": ["The slab is bare and stoichiometric. A learned potential (PET-OMat) chose its cut and starting positions, from which r²SCAN relaxed it, with its middle held. A reconstruction may have been missed.", "The values leave out spin–orbit coupling.", "The remaining notes are on the crystal's structure and ground state.", "The gap in r²SCAN is typically 20 to 30% too narrow, by our tests."], "structure": {"cell": {"a": 5.147, "b": 5.412, "c": 9.969, "beta": 113.88}, "sites": [["Li", "4e", 0.4434, 0.2438, 0.8447], ["Sn", "2a", 0, 0, 0], ["O", "4e", 0.0884, 0.2409, 0.8649], ["O", "4e", 0.2393, 0.7288, 0.9532], ["O", "4e", 0.387, 0.0911, 0.1645], ["H", "4e", 0.0565, 0.7425, 0.7349], ["H", "4e", 0.1575, 0.5627, 0.9314], ["H", "4e", 0.5003, 0.18, 0.1213]], "relaxed_in": "r²SCAN", "starting_structure": "a measured one from the Crystallography Open Database", "slab": {"atoms": 90, "thickness_A": 27.3, "surface_cell": {"a": 5.15, "b": 5.41, "gamma": 90.0}}}, "values": {"surface_energy_J_per_m2": 0.45, "ionisation_energy_eV": 6.58, "electron_affinity_eV": 1.87, "ionisation_energy_hse06_eV": 7.45, "electron_affinity_hse06_eV": 1.53, "gap_at_face_eV": 4.71, "tensile_surface_stress_averaged_over_directions_N_per_m": 0.2, "outer_atoms_move_out_from_slab_middle_A": {"H": 0.06}}, "ground_state": {"method": "r²SCAN", "program": "dft", "energy_above_hull_meV_per_atom": 0, "magnetic_order": "none"}, "notes_on_the_results": {"notes": ["The cut breaks 7.2 Li–O (1.92 Å) bonds per nm², besides 7.2 H···O (1.99 Å) hydrogen bonds, for the two new faces together."]}, "run_times": {"this_property": ["The learned potential PET-OMat, first guess at the structure, which DFT may not use (30 atoms): 14 s on 4 vCPUs (Intel Xeon).", "The learned potential PET-OMat, screening and relaxations of candidate slabs, 4 runs: from 3.3 min (at most 128 atoms, 1 face) to 11 min (at most 128 atoms, 13 faces) on 16 vCPUs (AMD EPYC), summing to 26 min.", "r²SCAN relaxation in a fixed cell, 2 runs (8 k-points, cell with vacuum, 5 steps): 28 s (90 atoms) and 43 s (60 atoms) on 16 vCPUs.", "r²SCAN relaxation in a fixed cell (60 atoms, 12 k-points, cell with vacuum, 5 steps): 2.6 min on 4 vCPUs (AMD EPYC 7R32).", "r²SCAN single point, 5 runs: from 10 s (30 atoms, 48 k-points) to 1.8 min (60 atoms, 16 k-points, cell with vacuum) on 4 vCPUs, summing to 3.7 min.", "r²SCAN single point (90 atoms, 8 k-points, cell with vacuum): 3 s on one H100 GPU.", "r²SCAN relaxation in a fixed cell, 3 runs (cell with vacuum): from 23 s (90 atoms, 12 k-points, 4 steps) to 39 s (150 atoms, 8 k-points, 4 steps) on 16 vCPUs (AMD EPYC), summing to 87 s.", "r²SCAN single point, 6 runs (cell with vacuum): from 10 s (60 atoms, 6 k-points) to 33 s (90 atoms, 16 k-points) on 16 vCPUs (AMD EPYC), summing to 2.1 min.", "r²SCAN single point with band energies, 3 runs (cell with vacuum): from 49 s (90 atoms, 16 k-points, bands at 28 k-points) to 67 s (150 atoms, 8 k-points, bands at 22 k-points) on 16 vCPUs (AMD EPYC), summing to 2.9 min.", "r²SCAN single point with band energies, 2 runs (30 atoms, bands at 1 k-point): 8 s (24 k-points) and 9 s (36 k-points) on 4 vCPUs (AMD EPYC).", "HSE06 single point with band energies (30 atoms, 24 k-points, bands at 1 k-point): 13 s on 16 vCPUs (AMD EPYC).", "HSE06 single point, 3 runs (cell with vacuum): from 45 s (60 atoms, 9 k-points) to 95 s (90 atoms, 6 k-points) on 16 vCPUs (AMD EPYC), summing to 3.2 min.", "Together these used 10 vCPU-hours and 3 s of an H100.", "These runs were for 3 cuts of its faces together."]}}